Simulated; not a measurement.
{"formula": "La5Si4", "space_group": "P4_12_12", "property": "surface energy and work function", "of": {"face": "(0 0 1)", "terminations": ["half a plane of La, with Si at 0.69 Å beneath it as cut", "half a plane of La, with Si at 0.68 Å beneath it as cut"]}, "method": {"name": "r²SCAN on a slab", "program": "dft", "known_error": "In our r²SCAN tests on four faces of Fe and Ni, work functions were 0.25 to 1.0 eV too low, and Fe's mean surface energy matched measurement; other magnets' are untested."}, "notes": ["Those differ slightly, which adds to the error of any difference between the runs, and can by itself fail a check.", "The slab was started in the crystal's magnetic order, and no other was tried at the face.", "The surface stress is rough: in our test on one face of a metal, it went from 0.8 to 1.9 N/m with the mesh and the thickness.", "The cut leaves half of one plane on each side, and a face that ends in a whole plane can have very different values.", "The cut breaks 17.0 La–Si (3.13 to 3.26 Å), 10.8 La–La (3.61 to 4.13 Å) and 3.1 Si–Si (2.44 Å) bonds per nm², for the two new faces together.", "The slab's two sides differ, so its energy and stress are their means, and any pair of numbers is in the order of the terminations.", "The slab is bare and stoichiometric. A learned potential (PET-OMat) chose its cut and starting positions, from which r²SCAN relaxed it, with its middle held. A reconstruction may have been missed, and no other thickness was tried."], "caution": "Some of these results are doubtful; see the notes after them.", "values": {"mean_surface_energy_J_per_m2": 0.92, "work_function_eV": [2.75, 2.79], "mean_tensile_surface_stress_averaged_over_directions_N_per_m": -0.4, "outer_atoms_move_out_from_slab_middle_A": [{"La": -0.14}, {"La": -0.2}]}, "structure": {"cell": {"a": 8.048, "c": 15.755}, "sites": [["La", "4a", 0.1924, 0.1924, 0], ["La", "8b", 0.011, 0.6206, 0.697], ["La", "8b", 0.0225, 0.1261, 0.6255], ["Si", "8b", 0.0797, 0.2895, 0.809], ["Si", "8b", 0.1705, 0.8042, 0.9565]], "relaxed_in": "r²SCAN", "starting_structure": "a measured one from the Crystallography Open Database", "slab": {"atoms": 72, "thickness_A": 15.8, "surface_cell": {"a": 8.05, "b": 16.1, "gamma": 90.0}}}, "ground_state": {"method": "r²SCAN", "program": "dft", "energy_above_hull_meV_per_atom": 6, "magnetic_order": "ferromagnetic", "kind_of_order_is_decided_in_this_method": false}, "notes_on_the_results": {"notes": ["Relaxing moves Si atoms by up to 1.5 Å, so the values are of a face that has rearranged, and may no longer end as it was cut.", "Another cut of this face gives 0.91 J/m², as the mean of its two sides.", "The remaining notes are on the crystal's structure and ground state.", "The magnetic order is undecided, since the lowest states are too close to rank with confidence. DFT often gives a metal weak moments that the real one lacks, so this one's may not be real."]}, "run_times": {"this_property": ["The learned potential PET-OMat, first guess at the structure, which DFT may not use (36 atoms): 10 s on 4 vCPUs (Intel Xeon).", "The learned potential PET-OMat, screening and relaxations of candidate slabs, 4 runs: from 74 s (at most 96 atoms, 1 face) to 3.4 min (at most 177 atoms, 7 faces) on 16 vCPUs (AMD EPYC), summing to 8.3 min.", "r²SCAN relaxation in a fixed cell, 3 runs (spin-polarised, cell with vacuum): from 12 s (36 atoms, 25 k-points, 6 steps) to 35 s (72 atoms, 12 k-points, 8 steps) on one H100 GPU, summing to 67 s.", "r²SCAN single point, 2 runs (spin-polarised): 21 s (72 atoms, 20 k-points, cell with vacuum) and 24 s (36 atoms, 240 k-points) on one H100 GPU.", "r²SCAN single point (36 atoms, 245 k-points, spin-polarised): 4.0 min on 16 vCPUs (AMD EPYC).", "r²SCAN single point, 2 runs (spin-polarised, cell with vacuum): 11 s (36 atoms, 49 k-points) and 27 s (72 atoms, 20 k-points) on one H100 GPU.", "r²SCAN single point, 4 runs (72 atoms, spin-polarised): from 6.7 min (140 k-points) to 14 min (28 k-points, cell with vacuum) on 32 vCPUs, summing to 40 min.", "r²SCAN single point (36 atoms, 252 k-points, spin-polarised): 7.7 min on 16 vCPUs (AMD EPYC).", "r²SCAN relaxation in a fixed cell, 3 runs (72 atoms, 15 k-points, spin-polarised, cell with vacuum): from 2.3 h (6 steps) to 4.1 h (5 steps) on 16 vCPUs (AMD EPYC), summing to 10 h.", "Together these used 190 vCPU-hours and 2.5 min of an H100.", "These runs were for 6 cuts of its faces together."]}}